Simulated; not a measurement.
{"material": "amorphous SiO₂/largely crystalline HfO₂ with an oxide layer of 75% Na and 25% Dy", "family": "dipole layers between amorphous silica and largely crystalline hafnia", "design": {"dopant": "Na", "codopant": "Dy", "share": 25}, "added_cations_1e14_per_cm2": {"Dy": 1.81, "Na": 5.44}, "method": "Learned potentials made this structure. NEP89 quenched the two films, and PET-MAD relaxed them, and then, with every mass set to 25 u, melted the middle of the stack at 5000 K, held it at 3200 K for 4.5 ps, cooled it to 1400 K in 9 ps and then to 100 K, and relaxed it. r²SCAN in our DFT code at 500 eV (PAW, Γ point, dipole correction) then relaxed it for up to 12 steps, towards 0.12 eV/Å. Atoms tagged 0 stayed where the potentials put them, and those tagged 2 moved as one body. The undoped stacks' and crystalline oxides' values were calculated beforehand in our DFT code, with the same PAW files. A threshold shift is the vacuum step of a blank, which is the same stack with a layer of HfO₂, less this stack's. The learned potential is poor for open 4f shells, so it melted Y in place of Dy, and only the DFT relaxation tells the two apart. There Dy is trivalent, with its 4f electrons held in the core, so their levels are left out of the gap.", "check_against_measurements": "This method missed its check: for six elements, differences between mean shifts were 0.32 V off, where 0.25 was allowed and predicting no change gives 0.44. That supports a large change's direction, and not its size. The other quantities are unchecked. Measured with Dy alone, in other stacks: about −0.25 V from a 1 nm cap, of which an unknown share reached the interface (Van Elshocht et al., Journal of Vacuum Science and Technology B 27, 209, 2009). No measured shift was compared for Na.", "limits": "There is no silicon channel, gate metal or fixed charge, and the layer was put at the interface by hand. The potentials have no explicit long-range electrostatics. PET-MAD's energies favour large dipoles more than r²SCAN's do, so it probably exaggerates differences between layers. The slab's free faces can set its gap. The melt's height is fixed by an assumed volume for each oxide, which the added thickness mostly repeats.", "note": "This is one small glass. Its step scatters from glass to glass by 0.6 to 1.2 V, depending on the layer, so only the mean of many is a prediction. A state's shares are as our DFT code divides it among the atoms, and another division would give other shares.", "caution": "Some of these results are doubtful; see the notes after them.", "zero_of_the_shifts": "The blank only adds HfO₂ to HfO₂, which should shift nothing, yet its vacuum step lies 0.26 ± 0.05 V from that of the stack with no layer, for an unknown cause. So the zero of these shifts is unsure by about that much, and those from the blank were mostly more negative than the measured ones.", "threshold_shift_of_all_cells_V": {"mean": -1.34, "standard_error": 0.082, "cells": 127, "mean_from_the_stack_with_no_layer": -1.087}, "r2SCAN": {"vacuum_step_hafnia_less_silica_eV": 1.651, "slab_gap_eV": 2.706, "highest_filled_state_shares": {"O": 0.95, "Si": 0.0, "Hf": 0.05, "Na": 0.0, "Dy": 0.0}, "lowest_empty_state_shares": {"O": 0.69, "Si": 0.24, "Hf": 0.0, "Na": 0.07, "Dy": 0.0}, "threshold_shift_V": -2.822, "largest_force_left_eV_per_angstrom": 0.104, "dopants": {"Dy": {"effective_coordination_number": 4.59, "oxygen_bond_angstrom": 2.206, "share_of_its_oxygens_on_Si": 0.44, "share_of_its_oxygens_on_Hf": 0.56}, "Na": {"effective_coordination_number": 3.72, "oxygen_bond_angstrom": 2.353, "share_of_its_oxygens_on_Si": 0.75, "share_of_its_oxygens_on_Hf": 0.29}}, "Si_O_Si_bridges": 45, "oxygens_on_one_Si": 7, "O_O_bonds": 0}, "structure_from_the_learned_potentials": {"cell_angstrom": [10.5, 10.5, 28.0], "elements": "O O O O O Si Si O O O O O O O Si O O Si O O O Si Si Si Si O O Si O O O Si O Si O O O O O O O Si O O O Si O Si O O Si Si O O Si O Si O O Si Si O O O Si O Si O O Si O Si Hf Hf Hf Hf Hf O O O O Hf O O Hf O Hf Hf Hf O O O O Hf O Hf O O O O O O O O O O O O O O O Hf Hf O Hf O Hf O O O Hf O Hf O O O O Hf O Hf O Hf Hf Hf O O O O O O O O O Hf Na Dy O Na O O Dy O Na Na O Na Na O", "tags": "11101111001111100001111010001011000001101101100001000001001011000110000121212121212221212211122211122221221121121221221211112211111121221221221111111111111111", "positions_angstrom": [[3.984, 1.494, 12.851], [2.687, 7.795, 10.348], [2.337, 4.685, 9.846], [6.349, 4.383, 5.62], [6.903, 8.964, 9.118], [3.576, 7.206, 11.619], [2.203, 4.606, 11.489], [4.896, 6.348, 11.056], [3.03, 7.819, 5.973], [0.044, 4.913, 8.351], [10.392, 0.323, 9.737], [8.72, 2.857, 12.051], [7.768, 10.269, 11.257], [7.285, 4.972, 11.114], [3.725, 1.186, 14.51], [4.617, 9.996, 6.141], [5.6, 1.878, 5.627], [1.66, 4.864, 8.407], [2.139, 3.711, 7.375], [2.449, 6.094, 12.115], [7.364, 7.558, 11.283], [7.58, 3.361, 10.949], [2.502, 9.059, 9.326], [7.954, 4.515, 5.885], [6.506, 6.306, 10.729], [3.749, 8.804, 8.322], [10.024, 2.492, 7.306], [2.183, 3.877, 5.754], [3.279, 2.582, 15.246], [4.959, 3.397, 7.7], [0.603, 9.605, 12.117], [10.352, 2.848, 12.365], [3.728, 3.622, 5.324], [8.817, 10.15, 6.021], [9.662, 0.844, 5.289], [1.021, 2.878, 5.159], [1.15, 9.013, 8.319], [6.775, 2.792, 9.574], [6.431, 6.382, 9.078], [2.187, 6.271, 7.812], [0.692, 4.242, 11.928], [4.549, 2.545, 11.768], [5.723, 0.973, 8.099], [9.35, 8.498, 9.781], [2.474, 0.07, 14.82], [6.803, 7.678, 8.172], [1.872, 5.429, 5.345], [10.202, 9.527, 8.803], [5.679, 7.827, 7.003], [2.346, 10.392, 10.218], [5.149, 3.364, 6.072], [10.038, 2.383, 5.678], [9.385, 9.998, 7.522], [8.171, 4.303, 7.5], [5.798, 0.552, 6.517], [4.325, 2.219, 10.134], [9.48, 3.697, 8.248], [8.848, 3.365, 5.138], [0.8, 1.763, 11.584], [4.233, 8.568, 6.808], [7.858, 8.924, 10.492], [9.049, 3.299, 9.732], [7.244, 10.468, 6.138], [8.555, 5.945, 5.368], [9.135, 7.288, 6.088], [3.499, 3.806, 12.012], [5.392, 2.333, 8.924], [8.223, 7.359, 7.446], [0.26, 7.228, 6.265], [1.817, 6.752, 6.301], [8.934, 8.699, 5.286], [0.912, 0.231, 11.073], [1.106, 1.366, 22.425], [7.983, 6.553, 17.66], [3.701, 3.117, 21.34], [0.159, 8.37, 18.711], [8.949, 6.616, 21.317], [3.985, 3.197, 19.151], [2.584, 4.865, 21.045], [1.597, 4.789, 17.048], [7.829, 4.867, 21.032], [5.347, 4.864, 18.696], [5.071, 3.121, 22.814], [7.514, 10.111, 22.85], [6.366, 1.365, 22.436], [6.519, 10.039, 18.872], [3.702, 6.618, 21.338], [8.015, 3.172, 17.585], [8.947, 10.116, 21.316], [2.258, 3.114, 22.861], [4.028, 8.207, 12.723], [6.818, 4.863, 17.167], [4.093, 8.555, 17.104], [6.366, 4.866, 22.434], [10.316, 3.116, 22.792], [1.11, 4.864, 22.427], [1.264, 10.166, 19.091], [9.29, 4.908, 17.245], [1.545, 8.534, 17.163], [5.111, 1.373, 20.855], [5.111, 8.367, 20.853], [7.515, 6.617, 22.848], [2.256, 6.617, 22.854], [4.0, 10.024, 19.267], [7.83, 8.366, 21.029], [10.358, 1.37, 20.836], [6.506, 6.612, 19.035], [1.319, 3.097, 18.89], [10.359, 8.37, 20.837], [1.551, 1.282, 17.125], [6.849, 8.256, 17.066], [6.367, 8.364, 22.432], [2.866, 3.086, 17.4], [7.514, 3.118, 22.85], [1.11, 8.368, 22.425], [3.974, 6.645, 19.069], [3.699, 10.12, 21.337], [5.07, 10.12, 22.809], [10.464, 2.645, 13.933], [2.255, 10.117, 22.858], [2.743, 10.154, 17.701], [9.232, 6.598, 19.25], [5.543, 1.311, 18.741], [7.04, 1.362, 17.196], [10.317, 6.618, 22.791], [5.07, 6.618, 22.813], [4.059, 4.848, 17.127], [5.398, 8.355, 18.686], [9.351, 8.079, 17.199], [2.722, 6.563, 17.294], [1.238, 6.612, 18.801], [0.216, 4.844, 18.658], [8.947, 3.117, 21.317], [0.145, 1.435, 18.708], [2.583, 1.369, 21.042], [10.358, 4.865, 20.839], [9.238, 10.165, 18.903], [2.585, 8.37, 21.044], [5.109, 4.871, 20.854], [2.765, 6.921, 15.327], [10.314, 10.122, 22.791], [7.83, 1.366, 21.039], [9.136, 10.167, 15.533], [8.043, 9.97, 17.21], [6.882, 0.647, 13.237], [0.266, 1.063, 15.282], [6.151, 2.819, 11.953], [8.279, 1.074, 9.403], [9.231, 3.116, 19.219], [4.07, 1.289, 17.415], [3.863, 8.754, 14.809], [6.522, 3.119, 18.993], [2.963, 4.765, 14.604], [0.151, 8.219, 15.383], [5.004, 0.228, 14.798], [0.36, 7.518, 11.476], [4.386, 5.545, 8.749], [9.591, 1.909, 17.021]]}, "structure_after_r2SCAN": {"cell_angstrom": [10.5, 10.5, 28.0], "elements": "O O O O O Si Si O O O O O O O Si O O Si O O O Si Si Si Si O O Si O O O Si O Si O O O O O O O Si O O O Si O Si O O Si Si O O Si O Si O O Si Si O O O Si O Si O O Si O Si Hf Hf Hf Hf Hf O O O O Hf O O Hf O Hf Hf Hf O O O O Hf O Hf O O O O O O O O O O O O O O O Hf Hf O Hf O Hf O O O Hf O Hf O O O O Hf O Hf O Hf Hf Hf O O O O O O O O O Hf Na Dy O Na O O Dy O Na Na O Na Na O", "tags": "11101111001111100001111010001011000001101101100001000001001011000110000121212121212221212211122211122221221121121221221211112211111121221221221111111111111111", "positions_angstrom": [[4.162, 1.343, 12.62], [2.669, 7.792, 10.318], [2.353, 4.694, 9.844], [6.349, 4.383, 5.62], [6.915, 8.973, 9.105], [3.635, 7.229, 11.556], [2.254, 4.632, 11.509], [4.917, 6.277, 11.014], [3.03, 7.819, 5.973], [0.044, 4.913, 8.351], [10.417, 0.343, 9.694], [8.783, 2.879, 12.041], [7.866, 10.297, 11.219], [7.395, 5.019, 11.051], [4.461, 1.063, 14.266], [4.617, 9.996, 6.141], [5.6, 1.878, 5.627], [1.66, 4.864, 8.407], [2.139, 3.711, 7.375], [2.53, 6.127, 12.108], [7.336, 7.594, 11.276], [7.632, 3.394, 10.928], [2.503, 9.066, 9.314], [7.954, 4.515, 5.885], [6.531, 6.309, 10.709], [3.749, 8.804, 8.322], [10.024, 2.492, 7.306], [2.183, 3.877, 5.754], [4.063, 2.482, 14.955], [4.959, 3.397, 7.7], [0.754, 9.742, 12.08], [10.439, 2.883, 12.311], [3.728, 3.622, 5.324], [8.817, 10.15, 6.021], [9.662, 0.844, 5.289], [1.021, 2.878, 5.159], [1.15, 9.013, 8.319], [6.828, 2.801, 9.533], [6.437, 6.382, 9.059], [2.187, 6.271, 7.812], [0.724, 4.315, 11.915], [4.627, 2.553, 11.698], [5.723, 0.973, 8.099], [9.361, 8.497, 9.778], [3.395, -0.142, 14.779], [6.803, 7.678, 8.172], [1.872, 5.429, 5.345], [10.202, 9.527, 8.803], [5.679, 7.827, 7.003], [2.405, 10.459, 10.109], [5.149, 3.364, 6.072], [10.038, 2.383, 5.678], [9.385, 9.998, 7.522], [8.171, 4.303, 7.5], [5.798, 0.552, 6.517], [4.353, 2.284, 10.076], [9.48, 3.697, 8.248], [8.848, 3.365, 5.138], [0.882, 1.885, 11.397], [4.233, 8.568, 6.808], [7.87, 8.938, 10.482], [9.079, 3.296, 9.731], [7.244, 10.468, 6.138], [8.555, 5.945, 5.368], [9.135, 7.288, 6.088], [3.527, 3.771, 12.011], [5.438, 2.351, 8.904], [8.223, 7.359, 7.446], [0.26, 7.228, 6.265], [1.817, 6.752, 6.301], [8.934, 8.699, 5.286], [1.002, 0.326, 10.979], [2.211, 1.284, 22.081], [9.058, 6.477, 17.315], [4.806, 3.034, 20.996], [1.25, 8.268, 18.384], [10.054, 6.534, 20.973], [5.08, 3.08, 18.819], [3.69, 4.783, 20.701], [2.643, 4.715, 16.705], [8.934, 4.785, 20.689], [6.43, 4.779, 18.349], [6.177, 3.038, 22.47], [8.619, 10.028, 22.506], [7.471, 1.283, 22.093], [7.6, 9.968, 18.526], [4.807, 6.536, 20.994], [9.062, 3.098, 17.247], [10.052, 10.034, 20.972], [3.363, 3.032, 22.518], [4.209, 8.334, 12.474], [7.872, 4.791, 16.816], [5.184, 8.524, 16.751], [7.471, 4.784, 22.09], [11.421, 3.034, 22.448], [2.216, 4.782, 22.083], [2.337, 10.064, 18.747], [10.35, 4.823, 16.892], [2.641, 8.392, 16.841], [6.216, 1.29, 20.511], [6.216, 8.284, 20.51], [8.62, 6.534, 22.504], [3.362, 6.534, 22.51], [5.083, 9.966, 18.898], [8.936, 8.284, 20.686], [11.463, 1.288, 20.492], [7.593, 6.538, 18.682], [2.384, 3.033, 18.589], [11.464, 8.288, 20.493], [2.565, 1.22, 16.838], [7.914, 8.188, 16.712], [7.473, 8.282, 22.088], [3.883, 2.997, 17.131], [8.619, 3.035, 22.506], [2.215, 8.285, 22.081], [5.07, 6.569, 18.698], [4.804, 10.037, 20.993], [6.175, 10.037, 22.465], [10.638, 2.547, 13.835], [3.361, 10.035, 22.514], [3.783, 10.081, 17.34], [10.325, 6.504, 18.892], [6.584, 1.237, 18.383], [8.075, 1.278, 16.829], [11.422, 6.535, 22.448], [6.175, 6.536, 22.47], [5.115, 4.718, 16.801], [6.475, 8.288, 18.343], [10.421, 8.026, 16.877], [3.796, 6.462, 16.996], [2.328, 6.513, 18.494], [1.266, 4.768, 18.328], [10.052, 3.035, 20.973], [1.208, 1.346, 18.407], [3.688, 1.286, 20.698], [11.464, 4.782, 20.495], [10.317, 10.087, 18.604], [3.69, 8.288, 20.7], [6.214, 4.789, 20.51], [3.956, 6.786, 15.012], [11.419, 10.04, 22.447], [8.935, 1.284, 20.695], [10.167, 10.098, 15.223], [9.106, 9.886, 16.942], [7.802, 0.859, 13.31], [1.165, 1.058, 15.008], [6.203, 2.943, 11.882], [8.308, 1.085, 9.403], [10.304, 3.05, 18.871], [5.116, 1.22, 17.028], [4.892, 8.666, 14.536], [7.597, 3.037, 18.644], [3.97, 4.661, 14.435], [1.225, 8.303, 15.058], [5.859, 0.266, 14.291], [0.407, 7.627, 11.604], [4.39, 5.494, 8.814], [10.615, 1.797, 16.736]]}, "notes_on_the_results": {"known_limit": "Where our DFT code holds a lanthanide's 4f shell in the core, it uses pslibrary's PAW files with an added f projector. That projector was set by agreement with VASP, so a repeat in VASP isn't wholly independent. "}, "run_times": ["melt and quench of 2 cells with the learned potential PET-MAD, 64 runs (158 atoms): 2,603 to 5,170 s each on 4 vCPUs (AMD EPYC, Intel Xeon).", "r²SCAN relaxation in our DFT code, 127 runs (158 atoms): 119 to 779 s each on 16 vCPUs (AMD EPYC, Intel Xeon).", "HSE06 single point in our DFT code, 4 runs (158 atoms): 431 to 1,361 s each on 16 vCPUs (AMD EPYC, Intel Xeon)."]}